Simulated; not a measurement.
{"formula": "Y8ZnGe3Te4", "space_group": "R-3m", "property": "relaxed structure and formation energy", "method": {"name": "r²SCAN+rVV10", "program": "dft", "known_error": "On compounds with a large volume per atom in our tests, it missed measured formation enthalpies by 0.06 eV per atom and volumes by 1.7% on average. Its competing phases and elements may have used any of our builds. Put on one zero, their energies agreed within 0.13 meV per atom in nine of ten, but about one magnetic run in fifty ended in another state."}, "notes": ["A learned potential took the relaxation's first steps, and DFT finished it. No distortion of lower symmetry was looked for, except any that an order of spins or orbitals brings, so the crystal may be unstable against one.", "The values with spin–orbit coupling rest on a further run, with no atom moved and the spins started along c. All the others leave it out.", "The hull is built from a list of measured and predicted phases of these elements, in the same method. Most of those were relaxed by a learned potential and then loosely by DFT, which in a few left the potential's cell as it was.", "In our tests the cohesive energies of 22 transition metals missed by 0.4 eV per atom on average, and a compound carries its elements' errors in proportion.", "The states at the Fermi level are averaged over about 0.1 eV.", "A label such as Y1 counts that element's sites, in the structure's order.", "Our list of phases has no other structure of this formula, so none was compared.", "r²SCAN+rVV10 can give a metal moments that are too large, or that the real one lacks, and can choose the wrong order."], "values": {"formation_energy_eV_per_atom": -1.278, "energy_above_hull_meV_per_atom": 63, "cohesive_energy_eV_per_atom": 4.94, "band_gap_eV": 0.0, "states_at_fermi_level_per_eV_per_atom": 0.35, "unenhanced_sommerfeld_coefficient_mJ_per_K2_per_mol_of_atoms": 0.83, "density_g_per_cm3": 5.72, "volume_Å3_per_atom": 27.32, "magnetic_order": "antiferromagnetic", "kind_of_order_is_decided_in_this_method": true, "net_moment_μB_per_formula_unit": 0.0, "formation_energy_with_spin_orbit_eV_per_atom": -1.275, "band_gap_with_spin_orbit_eV": 0.0, "states_at_fermi_level_with_spin_orbit_per_eV_per_atom": 0.35, "dimensions_of_bonding": 3, "is_polar": false, "nearest_neighbours_Å": {"Y–Ge": 2.88, "Y–Zn": 2.95, "Y–Te": 3.08}, "neighbours": {"Y1": "3 Ge at 2.88 Å and 3 Te at 3.15 Å", "Y2": "2 Ge at 2.89 Å, 1 Zn at 2.95 Å and 3 Te (1 at 3.08 and 2 at 3.14 Å)", "Zn": "6 Y at 2.95 Å [octahedron, angles 86 to 94°]", "Ge": "6 Y (2 at 2.88 and 4 at 2.89 Å) [octahedron, angles 86 to 94°]", "Te1": "6 Y at 3.08 Å [TeY₆ octahedron, angles 84 to 96°]", "Te2": "6 Y (4 at 3.14 and 2 at 3.15 Å) [TeY₆ octahedron, angles 84 to 96°]"}, "shortest_distances_of_other_pairs_Å": {"Y–Y": 3.94}, "lowest_mixture_of_other_formulas": [{"formula": "Y3GeTe2", "space_group": "C2/m", "share_of_atoms": 0.656, "formation_energy_eV_per_atom": -1.526, "structure_is_by_analogy": true}, {"formula": "Y5Ge3", "space_group": "P6_3/mcm", "share_of_atoms": 0.125, "formation_energy_eV_per_atom": -0.948, "structure_is_from": "the Materials Project"}, {"formula": "Y2GeTe", "space_group": "R-3m", "share_of_atoms": 0.125, "formation_energy_eV_per_atom": -1.43, "structure_is_from": "Alexandria"}, {"formula": "YZn2", "space_group": "Imma", "share_of_atoms": 0.094, "formation_energy_eV_per_atom": -0.451, "structure_is_by_analogy": true}], "energy_above_that_mixture_meV_per_atom": 63}, "structure": {"cell": {"a": 8.438, "c": 21.265}, "sites": [["Y", "6c", 0, 0, 0.2607], ["Y", "18h", 0.1635, 0.8365, 0.5917], ["Zn", "3a", 0, 0, 0], ["Ge", "9e", 0.5, 0, 0], ["Te", "3b", 0, 0, 0.5], ["Te", "9d", 0.5, 0, 0.5]], "relaxed_in": "r²SCAN+rVV10", "before_relaxation": {"source": "a calculated one from the Alexandria database", "space_group": "R-3m", "cell": {"a": 8.462, "c": 21.424}, "sites": [["Y", "6c", 0, 0, 0.2608], ["Y", "18h", 0.1631, 0.8369, 0.5909], ["Zn", "3a", 0, 0, 0], ["Ge", "9e", 0.5, 0, 0], ["Te", "3b", 0, 0, 0.5], ["Te", "9d", 0.5, 0, 0.5]]}}, "notes_on_the_results": {"notes": ["Through its 3 Te, each Y shares edges with 3 Y, and corners with 9 Y (Y–Te–Y 84 to 180°). That count leaves out Zn and Ge.", "The formation energy is relative to hcp Y (ferromagnetic in r²SCAN+rVV10, unlike the real metal; the moments lower that metal by about 40 meV per Y atom), hcp Zn, diamond Ge and trigonal Te."]}, "run_times": {"relaxation_and_ground_state": ["The learned potential PET-MAD, first guess at the structure, which DFT may not use (16 atoms): 11 s on 4 vCPUs (AMD EPYC).", "r²SCAN+rVV10 single point, 2 runs (16 atoms): 24 s (108 k-points, light settings) and 48 s (3×3×3 k-mesh, spin-polarised) on 4 vCPUs (Intel Xeon).", "r²SCAN+rVV10 single point, 9 runs (spin-polarised): from 14 s (16 atoms, 98 k-points, light settings) to 2.8 min (32 atoms, 240 k-points) on 16 vCPUs (Intel Xeon), summing to 9.6 min.", "r²SCAN+rVV10 relaxation, 3 runs (spin-polarised): from 29 s (16 atoms, 108 k-points, 5 steps) to 1.9 min (32 atoms, 48 k-points, 4 steps) on 16 vCPUs, summing to 3.6 min.", "r²SCAN+rVV10 single point with band energies (32 atoms, 240 k-points, bands at 102 k-points, spin-polarised): 8.4 min on 16 vCPUs (Intel Xeon).", "r²SCAN+rVV10 single point with density of states (32 atoms, 24 k-points, 192-point k-mesh for the density of states, spin-polarised): 75 s on 16 vCPUs (Intel Xeon).", "r²SCAN+rVV10+SOC single point with density of states (32 atoms, 24 k-points, 192-point k-mesh for the density of states): 9.2 min on 16 vCPUs (Intel Xeon).", "Together these used 8.6 vCPU-hours."]}}